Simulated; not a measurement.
{"formula": "TeO2", "space_group": "P4_12_12", "property": "point defect", "of": {"defect": "Al on Te's site"}, "method": {"name": "HSE06 supercell at one k-point, with the atoms relaxed from where r²SCAN left them after a search in PBEsol, and corrected for its size, with r²SCAN's changes of energy in a larger supercell of 96 atoms", "program": "VASP 6.6.1, with our DFT code for the band gap and the permittivities, and pydefect 0.10.1 for the correction", "known_error": "Only two deep acceptors' levels were checked, which were 0.06 and 0.13 eV deeper than measured; those tests had no larger supercell and no relaxation in the hybrid."}, "notes": ["Charges from −1 to −3 were calculated, in a supercell of 48 atoms whose images lie 9.7 Å apart. There, at one mean-value k-point, away from Γ, VASP relaxed eleven defect structures with PBEsol, and then, with r²SCAN, the best at each charge that the defect held. A relaxation stops, often at its first step in the second functional, once it is predicted to gain under 4 meV more in the first or 8 meV in the second, and that gain is counted. One that runs out of steps may have up to 50 meV left. The size correction (after Kumagai and Oba) uses a static permittivity of 20 to 24 by axis.", "Only the nearest neighbours are listed, so longer bonds may be left out.", "The remaining notes are on the crystal's structure and ground state.", "The gap in r²SCAN is typically 20 to 30% too narrow, by our tests."], "caution": "Some of these results are doubtful; see the notes after them.", "structure": {"cell": {"a": 4.845, "c": 7.704}, "sites": [["Te", "4a", 0.0299, 0.0299, 0], ["O", "8b", 0.1389, 0.262, 0.184]], "relaxed_in": "r²SCAN", "starting_structure": "a calculated one from the Materials Project"}, "values": {"host_band_gap_eV": 4.16, "stable_charges": null, "transition_levels": [{"charges": "0/-1", "above_valence_band_eV": null, "below_conduction_band_eV": null}, {"charges": "-1/-3", "above_valence_band_eV": null, "below_conduction_band_eV": null}]}, "ground_state": {"method": "r²SCAN", "program": "our DFT code", "energy_above_hull_meV_per_atom": 0, "magnetic_order": "none"}, "notes_on_the_results": {"notes": ["VASP then relaxed the perfect cell and two of the defect's structures in HSE06, on the same lattice. The perfect cell's atoms moved by up to 0.03 Å, which gained 0.11 eV, and the defect's structures were given the same moves beforehand. The valence-band top is the perfect cell's highest level, moved by r²SCAN's step from its k-point to the true top, and the gap of 4.2 eV is HSE06's by our DFT code. These values leave out spin–orbit coupling, which narrows the ground state's gap by 0.09 eV.", "The study in r²SCAN has these doubts. No charge more positive than −1 was calculated. The defect may rearrange again to take more carriers, so which of those are stable isn't known. The hybrid started only from its structures, so a level beside a charge of 0 isn't settled here either.", "With r²SCAN, VASP also relaxed the states that are stable or nearly so in a larger supercell, of 96 atoms whose images lie 12.4 Å apart, and corrected them likewise. That changed their energies by 0.00 eV at −1 and +0.53 eV at −3. HSE06 wasn't run in that cell, and its energies at those charges are given the same changes.", "As the Fermi level rises through the gap, the defect's charge seems to go from 0 to −1, then −3. (0/−1) isn't settled: at a charge of 0, its hole might trap itself in so polar a crystal, and no distortion that would trap it was calculated. (−1/−3) isn't settled: at a charge of −2, not every starting structure settled in the search for a distortion that traps its hole. Whatever that state's energy, the charges −1 and −3 cross 3.73 eV above the valence-band top and 0.43 eV below the conduction-band bottom. The charge of −1 may not be stable at all, since the state at a charge of −2 may lie lower. It isn't known whether the defect can turn positive.", "Counting from the valence-band top, the study from r²SCAN's energies, in the same gap, has (0/−1) not settled; (−1/−3) unsettled at 3.68 eV. Not all of that study's levels are settled.", "At a charge of −3, it has 4 O at 1.74 to 1.77 Å, where Te had 4 O at 1.88 to 2.11 Å, and lies 0.6 Å off the site, and one O atom has moved 1.6 Å towards the defect's site. At a charge of −1, it has 4 O at 1.74 to 1.82 Å, where Te had 4 O at 1.88 to 2.11 Å, and lies 0.5 Å off the site.", "The defect's own relaxation in HSE06 gained 0.03 eV at −1 and 0.06 eV at −3.", "Not every starting structure settled in the search for a distortion that traps a hole at a charge of −3, so a lower state at a charge of −2 may have been missed.", "HSE06 often makes so wide a gap too narrow, by a few tenths of an eV or, in the widest, by over 2 eV, so levels may lie further from one edge or both than is given, and one just inside the true gap may be missed.", "Another form of this crystal is 1 meV per atom lower, so this one may be unstable to a distortion that this supercell can't hold.", "The remaining notes are on the crystal's structure and ground state.", "The crystal's relaxation began in space group P2_12_12_1 with 12 atoms in the primitive cell, and ended within 0.03 Å of the higher symmetry of space group P4_12_12."]}, "run_times": {"this_property": ["Our DFT code, r²SCAN single point, 2 runs (12 atoms): 14 s (75 k-points) and 18 s (216 k-points) on 4 vCPUs (AMD EPYC).", "Our DFT code, HSE06 single point with band energies (12 atoms, 32 k-points, bands at 3 k-points): 34 s on 16 vCPUs (AMD EPYC).", "Our DFT code, r²SCAN single point with band energies (12 atoms, 96 k-points, bands at 4 k-points): 7 s on 4 vCPUs (AMD EPYC).", "Our DFT code, r²SCAN DFPT Γ-point phonons, permittivity and Born charges with their ground state (12 atoms, 75 k-points, further k-points of its own for the field's response): 28 s on 16 vCPUs (AMD EPYC).", "pydefect, finite-size charge corrections, 17 runs: 2 to 3 s each on 4 vCPUs (AMD EPYC), summing to 42 s.", "Its runs, timed or not, include those on the perfect crystal, and the semilocal search for the defect's structures."]}}